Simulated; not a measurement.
{"reaction": "Mo(CO)5(PH3) → Mo(CO)5 + PH3", "what": "Loss of PH3 from pentacarbonyl(phosphine)molybdenum as a neutral molecule, in the gas", "ligands": {"CO": "carbonyl", "PH3": "phosphine"}, "about": "Each species is calculated as one uncharged molecule in vacuum, in its lowest form found, whatever its form in a real solid, liquid or vapour. Molecules are chosen to fill series, and some have never been made.", "series": ["Loss of PH3 from M(CO)5(PH3) as a neutral molecule, in the gas", "Loss of L from Mo(CO)5L as a neutral molecule, in the gas"], "method": {"program": "The DFT code, in Gaussian basis sets, with all electrons and scalar relativity (X2C).", "structures": "Shapes, conformers and spins were searched with the learned potential OrbMol-v2. The lowest few of each spin were then relaxed in PBE0-D3(BJ), which also gave the harmonic vibrations. That used x2c-TZVPPall on C and H, and the energies' basis on other atoms.", "energies": "Single points on those structures, each with a search for lower electronic states, in x2c-TZVPPall (quadruple zeta from K on) with added diffuse functions, and with no counterpoise correction. Open shells are unrestricted, and so is a singlet where that lowers it. Each species has the spin that is lowest in ωB97M-V, which is the main method. ωB97M(2) is a double hybrid. Its second-order term can fail badly for a partly filled d shell, above all in the first row.", "CCSD(T)": "On restricted Hartree–Fock orbitals, in x2c-TZVPPall, plus MP2's change on going to x2c-QZVPPall with added diffuse functions. Hf to Hg instead have cc-pwCVTZ-PP and cc-pwCVQZ-PP, with core potentials. The valence is correlated, with any shells just under it, and the rest is frozen. It isn't extrapolated to a complete basis.", "thermal_terms": "An ideal gas at 1 bar, of rigid rotors with PBE0-D3(BJ)'s unscaled harmonic vibrations. The entropy of modes under about 100 cm⁻¹ is damped by Grimme's formula. Only one conformer counts, so entropies and free energies of floppy molecules are rough. All the methods share these terms, and the spin–orbit shift.", "charges_and_bond_orders": "Intrinsic charges and spin populations come from the DFT code's own form of intrinsic atomic orbitals, and bond orders are Wiberg–Mayer indices in similar orbitals.", "spin_orbit_coupling": "Its shift is that of self-consistent two-component PBE0, in a triple-zeta basis with spin–orbit core potentials on heavy atoms. A light degenerate radical has its first-order lowering instead, and a free F, Cl or Br atom has its hydride's shift plus that lowering (an atom's from the DFT code's built-in PBE atom)."}, "check_against_measurements": "On 25 measured binding enthalpies of neutral ligands (mostly CO on transition metals, and amines and ethers on group 13), ωB97M-V is off by a mean of 13 kJ/mol (12%), and misses the marks that were set beforehand. Its changes between like molecules are 52% off, and 23 of the 27 clear ones have the right sign. The other methods' mean errors are PBE0-D3(BJ) 14% (a miss), r²SCAN-D4 17% (a miss), ωB97M(2) 27% (a miss), CCSD(T) 9.9% on 18. CCSD(T)'s leaves out 2 cases with a free Cu atom or opposed spins, withheld by a rule made after this check showed that such values can be far off.", "check_of_the_search": "Of 139 random reactions that were searched again, with 2.5 times the effort and other random starts, 0 of 263 species and 2 of 32 saddles came out over 4 kJ/mol lower. The largest fall in a barrier was 41 kJ/mol (13%). The reaction enthalpies moved by a mean of 0.1 kJ/mol (0.04%). That leaves out 1 whose repeat hadn't ended.", "products_less_reactants": {"enthalpy_at_298_K_kJ_per_mol": {"ωB97M-V": 136.0, "PBE0-D3(BJ)": 145.6, "r²SCAN-D4": 135.6, "ωB97M(2)": 149.1, "CCSD(T)": 143.0}, "agreement": "The 5 values agree on its sign. They span 13 kJ/mol, or 10% of ωB97M-V's.", "its_parts_kJ_per_mol": {"ωB97M-V electronic energy": 144.6, "spin–orbit shift": -0.1, "PBE0-D3(BJ) zero-point energy": -9.6, "heating to 298 K": 1.1}, "PBE0-D3(BJ)_entropy_at_298_K_J_per_mol_K": 141, "ωB97M-V_Gibbs_energy_at_1_bar_kJ_per_mol": {"298 K": 94, "500 K": 63, "700 K": 33}, "D3(BJ)_dispersion's_part_of_PBE0's_value_kJ_per_mol": 17.4}, "the_broken_bond_in_PBE0-D3(BJ)": {"ligand": "PH3", "distances_Å": {"Mo–P": 2.482}, "bond_order": 0.48, "relaxed_force_constant_N_per_m": 124, "ligand's_intrinsic_charge_e": 0.21, "ligand's_Bader_charge_e": 0.08, "electronic_energy_to_part_the_unrelaxed_fragments_kJ_per_mol": 163, "their_relaxation_afterwards_kJ_per_mol": {"the rest": -7, "the ligand": -3}}, "ceilings_on_the_rate": {"method": "A rough ceiling, as no path was searched: the equilibrium constant, times the rate at which the two products would rejoin if every collision of hard spheres 5 Å across did so, and at most kT/h. A barrier to rejoining, a change of spin or the need to line up makes the real rate lower, perhaps by powers of ten. It's the forward rate alone, in the high-pressure limit, so a small molecule at a reactor's pressure can be far slower, and a surface far faster. The rates aren't checked against measurements, and an error of 10 kJ/mol changes one 8-fold at 300 °C. The methods share their entropies, whose error can be tenfold too, and isn't in the spread.", "200 °C": {"log10_of_the_rate_per_s": {"ωB97M-V": 2.4, "PBE0-D3(BJ)": 1.3, "r²SCAN-D4": 2.4, "ωB97M(2)": 1.0, "CCSD(T)": 1.6}, "spread_across_methods_in_powers_of_ten": 1.5, "in_ωB97M-V": {"set_by": "the products' parting", "ΔH_kJ_per_mol": 134, "log10_of_the_prefactor_of_exp(−ΔH/RT)_per_s": 17.2}}, "300 °C": {"log10_of_the_rate_per_s": {"ωB97M-V": 5.0, "PBE0-D3(BJ)": 4.2, "r²SCAN-D4": 5.1, "ωB97M(2)": 3.9, "CCSD(T)": 4.4}, "spread_across_methods_in_powers_of_ten": 1.2, "in_ωB97M-V": {"set_by": "the products' parting", "ΔH_kJ_per_mol": 133, "log10_of_the_prefactor_of_exp(−ΔH/RT)_per_s": 17.1}}, "400 °C": {"log10_of_the_rate_per_s": {"ωB97M-V": 6.9, "PBE0-D3(BJ)": 6.1, "r²SCAN-D4": 6.9, "ωB97M(2)": 5.9, "CCSD(T)": 6.3}, "spread_across_methods_in_powers_of_ten": 1.0, "in_ωB97M-V": {"set_by": "the products' parting", "ΔH_kJ_per_mol": 131, "log10_of_the_prefactor_of_exp(−ΔH/RT)_per_s": 17.1}}}, "species": [{"species": "Mo(CO)5(PH3)", "name": "pentacarbonyl(phosphine)molybdenum", "formula": "C5H3MoO5P", "spin": "singlet", "spins_tried": ["singlet", "triplet", "quintet"], "starts_relaxed": {"by the learned potential": 28, "by DFT, until clearly higher": 3}, "in_PBE0-D3(BJ)": {"bonds_to_the_centre": [{"ligand": "CO", "count": 4, "distances_Å": {"Mo–C": 2.041}, "bond_order": 0.83, "relaxed_force_constant_N_per_m": 213, "ligand's_intrinsic_charge_e": -0.08}, {"ligand": "CO", "count": 1, "distances_Å": {"Mo–C": 2.004}, "bond_order": 0.93, "relaxed_force_constant_N_per_m": 246, "ligand's_intrinsic_charge_e": -0.05}, {"ligand": "PH3", "count": 1, "distances_Å": {"Mo–P": 2.482}, "bond_order": 0.48, "relaxed_force_constant_N_per_m": 124, "ligand's_intrinsic_charge_e": 0.21}], "angles_degrees": {"C–Mo–C": [90, 180], "C–Mo–P": [90, 180]}, "centre's_charge_e": {"intrinsic": 0.13, "Bader": 1.23}, "dipole_moment_D": 3.79, "highest_filled_level_eV": -6.73, "orbital_gap_eV": 5.05, "zero_point_energy_kJ_per_mol": 181.4, "entropy_at_298_K_J_per_mol_K": 511, "strongest_harmonic_infrared_bands_[cm⁻¹,km/mol]": [[407, 104], [621, 207], [1033, 180], [2071, 5255], [2181, 160]], "atoms_Å": "Mo 0.000 0.000 0.000; C -0.559 0.617 1.864; O -0.864 0.965 2.905; C 0.549 -0.619 -1.867; O 0.852 -0.964 -2.909; C 0.669 -1.762 0.784; O 1.043 -2.744 1.224; C 1.813 0.812 0.268; O 2.845 1.274 0.422; C -0.677 1.760 -0.782; O -1.050 2.745 -1.216; P -2.250 -0.997 -0.324; H -2.643 -1.480 -1.591; H -3.403 -0.222 -0.070; H -2.638 -2.131 0.421"}}, {"species": "Mo(CO)5", "name": "pentacarbonylmolybdenum", "formula": "C5MoO5", "spin": "singlet", "spins_tried": ["singlet", "triplet", "quintet"], "starts_relaxed": {"by the learned potential": 42, "by DFT, until clearly higher": 4}, "in_PBE0-D3(BJ)": {"bonds_to_the_centre": [{"ligand": "CO", "count": 4, "distances_Å": {"Mo–C": 2.046}, "bond_order": 0.82, "relaxed_force_constant_N_per_m": 198, "ligand's_intrinsic_charge_e": -0.05}, {"ligand": "CO", "count": 1, "distances_Å": {"Mo–C": 1.924}, "bond_order": 1.24, "relaxed_force_constant_N_per_m": 331, "ligand's_intrinsic_charge_e": -0.04}], "angles_degrees": {"C–Mo–C": [88, 90, 177]}, "centre's_charge_e": {"intrinsic": 0.24, "Bader": 1.26}, "dipole_moment_D": 2.69, "highest_filled_level_eV": -7.0, "orbital_gap_eV": 3.77, "zero_point_energy_kJ_per_mol": 109.0, "entropy_at_298_K_J_per_mol_K": 441, "strongest_harmonic_infrared_bands_[cm⁻¹,km/mol]": [[390, 134], [609, 67], [637, 66], [2043, 948], [2081, 4539]], "atoms_Å": "Mo 0.000 0.000 0.000; C 1.717 0.763 -0.808; O 2.634 1.202 -1.319; C -0.893 0.400 -1.657; O -1.426 0.639 -2.645; C -1.771 -0.740 0.709; O -2.786 -1.134 1.038; C -0.516 1.865 0.662; O -0.837 2.914 0.965; C 0.463 -1.842 -0.761; O 0.684 -2.846 -1.246"}}, {"species": "PH3", "name": "phosphine", "formula": "H3P", "smiles": "P", "spin": "singlet"}], "run_times": ["search over shapes, conformers and spins, with the learned potential OrbMol-v2, 3 runs (4 to 15 atoms): 8 to 77 s each on 4 vCPUs (AMD EPYC, Intel Xeon).", "PBE0-D3(BJ) relaxations and vibrations, in the DFT code, 2 runs (11 to 15 atoms): 749 to 1,055 s each on 8 vCPUs (AMD EPYC).", "single points in four functionals, with PBE0's charges and bond orders, in the DFT code, 2 runs (11 to 15 atoms): 155 to 157 s each on 8 vCPUs (AMD EPYC).", "PBE0-D3(BJ) relaxations and vibrations, in the DFT code (4 atoms): 8 s on 4 vCPUs (AMD EPYC).", "single points in four functionals, with PBE0's charges and bond orders, in the DFT code (4 atoms): 8 s on 4 vCPUs (AMD EPYC).", "PBE0 single points without and with spin–orbit coupling, in the DFT code (15 atoms): 23 s on 8 vCPUs (AMD EPYC).", "CCSD(T) in a triple-zeta basis, and MP2 in a quadruple-zeta one, in the DFT code (15 atoms): 423 s on 32 vCPUs (AMD EPYC).", "PBE0 single points without and with spin–orbit coupling, in the DFT code, 2 runs (4 to 11 atoms): 3 to 14 s each on 4 vCPUs (AMD EPYC).", "CCSD(T) in a triple-zeta basis, and MP2 in a quadruple-zeta one, in the DFT code (11 atoms): 331 s on 16 vCPUs (AMD EPYC).", "CCSD(T) in a triple-zeta basis, and MP2 in a quadruple-zeta one, in the DFT code (4 atoms): 4 s on 4 vCPUs (AMD EPYC).", "PBE0-D3(BJ) single points of the two unrelaxed fragments, in the DFT code (11 atoms): 10 s on 8 vCPUs (AMD EPYC)."]}